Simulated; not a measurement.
{"formula": "UO2", "space_group": "Fm-3m", "property": "relaxed structure and ground state", "method": {"name": "RPBE", "program": "dft", "in_general": "The crystal is relaxed with density functional theory in a plane-wave PAW code, using RPBE, a GGA functional, with spin. DFT starts from a learned potential's guess (PET-MAD or PET-OMat) where that lies near the starting structure, and from the starting structure too where the guess goes far. A few collinear magnetic orders are tried wherever a moment survives, and the relaxation keeps the starting symmetry unless such an order lowers it. All this is at 0 K, for perfectly ordered crystals, without zero-point energy, spin–orbit coupling, a Hubbard U or long-range dispersion forces.", "caveats": ["The moments on uranium are the spins alone, without the orbital moment, which opposes the spin and is usually as large or larger. The real moments on uranium, and their order, may be quite different, or they may vanish.", "The ground state's runs didn't search the filling of the open d or f shell, so a state of lower energy, perhaps with a gap, may have been missed."]}, "notes": ["The moments on uranium are the spins alone, without the orbital moment, which opposes the spin and is usually as large or larger. The real moments on uranium, and their order, may be quite different, or they may vanish.", "Uranium has no stable isotope, so this crystal is radioactive."], "caution": "Some of these results are doubtful; see the notes after them.", "values": {"volume_Å3_per_atom": 13.57, "density_g_per_cm3": 11.01, "formation_energy_eV_per_atom": -3.087, "band_gap_eV": 0.0, "magnetic_order": "ferromagnetic", "net_spin_moment_μB_per_formula_unit": 2.0, "largest_atomic_spin_moment_μB": 1.7}, "structure": {"cell": {"a": 5.461}, "sites": [["U", "4a", 0, 0, 0], ["O", "8c", 0.25, 0.25, 0.25]], "relaxed_in": "RPBE", "starting_structure": "a measured one from the Crystallography Open Database", "before_relaxation": {"space_group": "Fm-3m", "cell": {"a": 5.468}, "sites": [["U", "4a", 0, 0, 0], ["O", "8c", 0.25, 0.25, 0.25]]}}, "measured": ["Measured at an unlisted temperature: a = 5.468 Å (Wyckoff, Crystal Structures, volume 1, 1963; COD 9009049). The relaxed volume is 0.4% smaller."], "notes_on_the_results": {"notes": ["Relaxed UO₂: space group Fm-3m, 3 atoms in the primitive cell, 13.57 Å³ per atom, 11.01 g/cm³", "Neighbours: U has 8 O at 2.36 Å [UO₈ cube]. O has 4 U at 2.36 Å. The shortest U–U distance is 3.86 Å.", "Formation energy: −3.087 eV per atom, from α-U (space group Cmcm) and O₂ molecules.", "Magnetism: ferromagnetic, with a net moment of 2.00 μB per formula unit (μ₀M = 0.572 T). The moments within atomic spheres, whose radii are about 0.4 of each atom's shortest bond and so grow with it, are U 1.70, O −0.05 μB.", "This is the lowest state found from 15 collinear starts. On the structure relaxed from parallel spins, rougher runs with fewer k-points give the states these energies in meV per U, by the share of U–U pairs that are opposed: parallel, 0; 1/4 at 3.86 Å, +51; 1/3 at 3.86 Å, +89; half at 3.86 Å, +123. With each relaxed and with the full k-points, the best other state of short period lies 118 meV per U higher. An order that turns over less often, as with two layers up and two down, or unevenly, as with one spin in four, lies closer to parallel spins, at +47 meV per U with the full k-points, but isn't counted as the best other state. At least one more order whose period is longer than the shortest in its direction lies closer too, and isn't counted either. The list leaves out further states, from +134 up.", "The fillings of the 5f orbitals in these states weren't compared, so some of the difference between them may not be a coupling of the spins. A test from parallel spins can end in the filling that they have here, and so can't rule that out.", "Band gap (RPBE): none, so it is a metal. The density of states at the Fermi level, averaged over about 0.1 eV, is 1.92 per eV per atom. Its spin polarisation is 100%, in favour of the majority spin. It is a half-metal: the minority spin has a gap of 3.92 eV, with the Fermi level 3.41 eV above the gap's lower edge. But RPBE puts the filled 5f levels of uranium too high and the empty ones too low, which can close a gap, and makes what is said of the two spins unreliable. Such salts are usually insulators, so the real crystal may well have a gap."], "on_the_method": {"caveats": ["Band gap (RPBE): none, so it is a metal. The density of states at the Fermi level, averaged over about 0.1 eV, is 1.92 per eV per atom. Its spin polarisation is 100%, in favour of the majority spin. It is a half-metal: the minority spin has a gap of 3.92 eV, with the Fermi level 3.41 eV above the gap's lower edge. But RPBE puts the filled 5f levels of uranium too high and the empty ones too low, which can close a gap, and makes what is said of the two spins unreliable. Such salts are usually insulators, so the real crystal may well have a gap."]}}, "run_times": {"this_calculation": ["RPBE single point, 19 runs: from 1 s (3 atoms, 6×6×6 k-mesh, spin-polarised) to 21 s (6 atoms, 216 k-points, spin-polarised, light settings) on 4 vCPUs (AMD EPYC), summing to 2.0 min.", "RPBE single point (12 atoms, 675 k-points, spin-polarised): 17 s on 16 vCPUs (AMD EPYC).", "RPBE relaxation, 3 runs (spin-polarised): from 6 s (3 atoms, 1,024 k-points, 5 steps) to 17 s (6 atoms, 500 k-points, 8 steps) on 4 vCPUs (AMD EPYC), summing to 34 s.", "RPBE relaxation (12 atoms, 256 k-points, spin-polarised, 6 steps): 19 s on 16 vCPUs (AMD EPYC).", "RPBE single point with band energies, 3 runs (3 atoms, 17×17×17 k-mesh, spin-polarised): from 5 s (bands at 31 k-points) to 6 s (bands at 177 k-points) on 4 vCPUs (AMD EPYC), summing to 16 s.", "Together these used 21 vCPU-minutes."]}}